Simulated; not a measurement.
{"formula": "Mn2TaAl", "space_group": "P4/mmm", "property": "magnetic moments under pressure", "method": {"name": "r²SCAN, from cells of slightly less and more volume with the shape and atoms relaxed, at 0 K", "program": "dft", "known_error": "In our tests of r²SCAN on three strongly magnetic metals, the net moment's fall with pressure was within 12% of the measured one in two of them, but three times too small in YFe₂, and in 29 crystals whose d ln m/d ln V was 1 or more, another meta-GGA found no magnetic order in half, and typically differed by a factor of two in the rest."}, "notes": ["r²SCAN can give V, Cr or Mn moments that are too large, or that the real metal lacks, and may then make it far too soft. In one test, on ten metals in which a third or more of the atoms were of those elements and had at least 1 μB, three bulk moduli were 24 to 43% below the measured ones, and the rest within 18%.", "The values leave out spin–orbit coupling.", "The remaining notes are on the crystal's structure and ground state.", "The magnetic orders were compared without spin–orbit coupling, which is strong on Ta, and can change which is lowest.", "r²SCAN can give a metal moments that are too large, or that the real one lacks, and can choose the wrong order."], "caution": "The crystal's structure or ground state is in some doubt; see the notes after the results.", "structure": {"cell": {"a": 4.279, "c": 3.165}, "sites": [["Mn", "2e", 0, 0.5, 0.5], ["Ta", "1a", 0, 0, 0], ["Al", "1c", 0.5, 0.5, 0]], "relaxed_in": "r²SCAN", "starting_structure": "a calculated one from the Open Quantum Materials Database"}, "values": {"log_moment_slope_with_log_volume": 1.42, "hydrostatic_bulk_modulus_GPa": 135}, "ground_state": {"method": "r²SCAN", "program": "dft", "energy_above_hull_meV_per_atom": 60, "magnetic_order": "ferrimagnetic"}, "notes_on_the_results": {"notes": ["With 2% less and more volume (steps of 0.02 in ln V), and the shape and atoms relaxed, in the same magnetic order, the pressure changes by +2.76 and −2.64 GPa, which is a bulk modulus of 135 GPa. Each 1% of volume changes a by 0.36% and c by 0.27%.", "The integral of the spin density's size, which is 1.82 μB per atom, changes by −2.96% when squeezed and by +2.73% when stretched, so d ln m/d ln V is 1.42. The net moment changes by −0.076 and +0.056 μB per formula unit.", "The remaining notes are on the crystal's structure and ground state.", "Another structure of this formula, one from the Materials Project in space group Fm-3m, lies 35 meV per atom below the crystal."]}, "run_times": {"this_property": ["r²SCAN relaxation in a fixed cell, 7 runs (4 atoms, 3,630 k-points, spin-polarised, 1 step): 8 to 16 s each on 16 vCPUs (Intel Xeon), summing to 81 s."]}}